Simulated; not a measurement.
{"formula": "Ir3Ga5", "space_group": "P-4n2", "property": "plasma frequency and Fermi velocity", "method": {"name": "r²SCAN", "program": "The DFT code and BoltzTraP2 26.3.1", "known_error": "In our tests on 28 metals, its plasma frequencies missed the measured ones by 13% in the median and were mostly too high, most of all in the magnets Fe and FeSn, at 1.7 and 2.6 times the measured."}, "notes": ["BoltzTraP2 interpolated the bands from 1932 irreducible k-points. The sums over the Fermi surface are at 300 K, without spin–orbit coupling. The plasma frequency is Drude's, unscreened. All electrons are taken to have one mean free path λ, which isn't calculated. Correlations that make electrons heavier are left out."], "caution": "Some of these results are doubtful; see the notes after them.", "values": {"plasma_frequency_eV": 1.15, "rms_fermi_velocity_1e5_m_per_s": 3.21, "resistivity_times_mean_free_path_1e-16_ohm_m2": 152, "lowest_plasma_frequency_eV": 1.09, "highest_plasma_frequency_eV": 1.25, "resistivity_times_mean_free_path_along_best_axis_1e-16_ohm_m2": 146, "resistivity_times_mean_free_path_along_worst_axis_1e-16_ohm_m2": 155}, "structure": {"cell": {"a": 5.828, "c": 14.205}, "sites": [["Ir", "2a", 0, 0, 0], ["Ir", "2c", 0, 0.5, 0.25], ["Ir", "4e", 0, 0, 0.327], ["Ir", "4h", 0, 0.5, 0.5859], ["Ga", "4f", 0.332, 0.168, 0.25], ["Ga", "8i", 0.1494, 0.2721, 0.4468], ["Ga", "8i", 0.1559, 0.8085, 0.153]], "relaxed_in": "r²SCAN", "starting_structure": "a calculated one from the Materials Project"}, "ground_state": {"method": "r²SCAN", "program": "dft", "energy_above_hull_meV_per_atom": 0, "magnetic_order": "none"}, "notes_on_the_results": {"notes": ["The plasma frequency is 1.09 eV in the ab plane and 1.25 along c, with a root mean square of 1.15. On their own k-mesh, these sums have 0.073 states per eV and atom at the Fermi level.", "The resistivity times λ is 155 × 10⁻¹⁶ Ω m² in the ab plane and 146 along c, with a harmonic mean of 152.", "In this method it has few carriers, whose number rests on a slight overlap of the bands, so these figures are only rough.", "The remaining notes are on the crystal's structure and ground state.", "The ground state's bands, in r²SCAN, touch or overlap only slightly, and that functional can close a real gap."]}, "run_times": {"this_property": ["r²SCAN single point with band energies, 14 runs (32 atoms, 100 k-points): from 57 s (bands at 26 k-points) to 8.0 min (bands at 644 k-points) on 16 vCPUs (Intel Xeon), summing to 61 min.", "BoltzTraP2, band interpolation and Boltzmann transport, 6 runs (32 atoms, 5 bands): from 2 s (56 irreducible k-points) to 31 s (1,932 irreducible k-points) on 4 vCPUs (AMD EPYC), summing to 48 s.", "Together these used 16 vCPU-hours."]}}